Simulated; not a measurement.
{"formula": "VFe2Ni", "space_group": "R-3m", "property": "relaxed structure and formation energy", "method": {"name": "r²SCAN", "program": "dft", "known_error": "On magnetic metals in our tests, it missed measured formation enthalpies by 0.08 eV per atom and volumes by 2% on average. Its competing phases and elements may have used any of our builds. Put on one zero, their energies agreed within 0.13 meV per atom in nine of ten, but about one magnetic run in fifty ended in another state."}, "notes": ["A learned potential took the relaxation's first steps, and DFT finished it. No distortion of lower symmetry was looked for, except any that an order of spins or orbitals brings, so the crystal may be unstable against one.", "The hull is built from a list of measured and predicted phases of these elements, in the same method. Most of those were relaxed by a learned potential and then loosely by DFT, which in a few left the potential's cell as it was.", "In our tests the cohesive energies of 22 transition metals missed by 0.4 eV per atom on average, and a compound carries its elements' errors in proportion.", "The states at the Fermi level are averaged over about 0.1 eV.", "A label such as V1 counts that element's sites, in the structure's order.", "The formation energy is relative to bcc V, ferromagnetic bcc Fe and ferromagnetic fcc Ni.", "r²SCAN puts the magnetic metals Cr, Fe and Co too low in energy beside many of their compounds, so one that has been made can seem unstable, most of all where that element is among its competing phases. In our tests, the formation energies of CoSb, Co₂P, Zr₂Co, HfCo₂, FeGe, FeSi and Cr₃Si lay about 0.1 to 0.2 eV per atom above measured ones, but those of Pt's alloys with Cr or Fe (CrPt₃, FePt, FePt₃ and Fe₃Pt) lay about as far below.", "r²SCAN can give a metal moments that are too large, or that the real one lacks, and can choose the wrong order."], "structure": {"cell": {"a": 5.048, "c": 19.135}, "sites": [["V", "3a", 0, 0, 0], ["V", "6c", 0, 0, 0.2257], ["Fe", "18h", 0.1646, 0.8354, 0.5567], ["Ni", "9e", 0.5, 0, 0]], "relaxed_in": "r²SCAN", "before_relaxation": {"source": "a guess, made by putting other elements into another crystal's structure, and relaxing or resizing it with learned potentials", "space_group": "R-3m", "cell": {"a": 5.066, "c": 19.049}, "sites": [["V", "3a", 0, 0, 0], ["V", "6c", 0, 0, 0.2243], ["Fe", "18h", 0.1654, 0.8346, 0.5567], ["Ni", "9e", 0.5, 0, 0]]}}, "values": {"formation_energy_eV_per_atom": -0.035, "energy_above_hull_meV_per_atom": 117, "cohesive_energy_eV_per_atom": 4.7, "band_gap_eV": 0.0, "states_at_fermi_level_per_eV_per_atom": 0.59, "unenhanced_sommerfeld_coefficient_mJ_per_K2_per_mol_of_atoms": 1.39, "density_g_per_cm3": 7.83, "volume_Å3_per_atom": 11.73, "magnetic_order": "ferrimagnetic", "kind_of_order_is_decided_in_this_method": true, "net_moment_μB_per_formula_unit": 3.13, "dimensions_of_bonding": 3, "is_polar": false, "nearest_neighbours_Å": {"Fe–Fe": 2.49, "V–Ni": 2.52}, "neighbours": {"V1": "6 Ni at 2.52 Å and 6 Fe at 2.57 Å [cuboctahedron]", "V2": "3 Ni at 2.52 Å and 9 Fe (6 at 2.52 and 3 at 2.66 Å) [anticuboctahedron]", "Fe": "6 Fe (2 at 2.49, 2 at 2.56 and 2 at 2.60 Å), 4 V (2 at 2.52, 1 at 2.57 and 1 at 2.66 Å) and 2 Ni at 2.55 Å [anticuboctahedron]", "Ni": "4 V at 2.52 Å, 4 Ni at 2.52 Å and 4 Fe at 2.55 Å [cuboctahedron]"}, "shortest_distances_of_other_pairs_Å": {"V–V": 3.57}, "lowest_mixture_of_other_formulas": [{"formula": "VFe3", "space_group": "Immm", "share_of_atoms": 0.667, "formation_energy_eV_per_atom": -0.115, "structure_is_from": "our own calculations"}, {"formula": "VNi3", "space_group": "I4/mmm", "share_of_atoms": 0.333, "formation_energy_eV_per_atom": -0.223, "structure_is_from": "the Materials Project"}], "energy_above_that_mixture_meV_per_atom": 117}, "notes_on_the_results": {"notes": ["Another structure of this formula, one from Alexandria in space group P4/mmm, lies 62 meV per atom below the crystal. That structure has a formation energy of −0.096 eV per atom and 11.6 Å³ per atom, and is listed with 4 atoms in its primitive cell. On its own mesh of k-points, that structure's gap is zero in r²SCAN.", "The relaxed crystal is itself among the listed phases, one built by analogy with a form of VCo₂Ni."]}, "run_times": {"relaxation_and_ground_state": ["The learned potential PET-OMat, first guess at the structure, which DFT may not use (12 atoms): 11 s on 4 vCPUs (AMD EPYC).", "r²SCAN single point, 2 runs (12 atoms, spin-polarised): 39 s (108 k-points) and 85 s (245 k-points, light settings) on 4 vCPUs (Intel Xeon).", "r²SCAN relaxation, 2 runs (12 atoms, 320 k-points, spin-polarised): 35 s (7 steps) and 2.7 min (13 steps) on 16 vCPUs (Intel Xeon).", "r²SCAN single point, 12 runs (12 atoms, light settings): from 10 s (245 k-points) to 66 s (245 k-points, spin-polarised) on 4 vCPUs (Intel Xeon), summing to 6.8 min.", "r²SCAN single point, 40 runs (spin-polarised): from 13 s (24 atoms, 121 k-points, light settings) to 1.8 min (12 atoms, 245 k-points, light settings) on 16 vCPUs (Intel Xeon), summing to 22 min.", "r²SCAN single point with band energies (12 atoms, 700 k-points, bands at 168 k-points, spin-polarised): 35 s on 16 vCPUs (Intel Xeon).", "Together these used 7.6 vCPU-hours."]}}